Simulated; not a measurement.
{"formula": "AgInTeS", "space_group": "Cc", "property": "point defect", "of": {"defect": "Sm on Ag's site"}, "method": {"name": "HSE06 supercell at one k-point, with the atoms held where r²SCAN+rVV10 left them after a search in PBEsol, and corrected for its size, with the 4f electrons of Sm held in the core, as many as Sm³⁺ has", "program": "VASP 6.6.1, with our DFT code for the band gap and the permittivities, and pydefect 0.10.1 for the correction", "known_error": "This sort of defect wasn't checked systematically, but donors' levels deeper than 0.1 eV were 0.3 eV from measured ones on average, and anion vacancies' 0.5 eV; any level at which the 4f shell of Sm gains or loses an electron is missing, and so is any charge that needs one."}, "notes": ["Charges from +2 to 0 were calculated, in a supercell of 48 atoms whose images lie 11.4 Å apart. There, at one mean-value k-point, away from Γ, VASP relaxed twelve defect structures with PBEsol, and then, with r²SCAN+rVV10, the best at each charge that the defect held. A relaxation stops, often at its first step in the second functional, once it is predicted to gain under 4 meV more in the first or 8 meV in the second, and that gain is counted. One that runs out of steps may have up to 50 meV left. The size correction (after Kumagai and Oba) uses a static permittivity of 10.8 to 12.1 by axis.", "Only the nearest neighbours are listed, so longer bonds may be left out.", "The remaining notes are on the crystal's structure and ground state.", "r²SCAN+rVV10 puts Cu's and Ag's filled d levels too high, so such a compound's gap is typically 0.6 to 1.1 eV too narrow, and can close."], "caution": "Some of these results are doubtful; see the notes after them.", "values": {"host_band_gap_eV": 1.15, "stable_charges": null, "transition_levels": [{"charges": "+2/0", "above_valence_band_eV": null, "below_conduction_band_eV": null}]}, "structure": {"cell": {"a": 8.691, "b": 8.729, "c": 7.32, "beta": 124.99}, "sites": [["Ag", "4a", 0, 0.1568, 0], ["In", "4a", 0.0345, 0.3861, 0.5001], ["Te", "4a", 0.1433, 0.1172, 0.7469], ["S", "4a", 0.1464, 0.3856, 0.2531]], "relaxed_in": "r²SCAN+rVV10", "starting_structure": "a calculated one from the Open Quantum Materials Database"}, "ground_state": {"method": "r²SCAN+rVV10", "program": "our DFT code", "energy_above_hull_meV_per_atom": 34, "magnetic_order": "none"}, "repeats": [{"of": "the study of a defect in HSE06", "report": ["Where the record gives no value, any figure that this repeat has for it isn't a value either.", "Our DFT code repeated one HSE06 run for each charge that counts, on the structure that was picked from VASP's runs, with other PAW files. Counting from the valence-band top, it has (+2/0) unsettled at 1.07 eV (unsettled at 1.07 eV). VASP's values are in brackets. The gap, the step from the supercell's k-point to the true valence-band top and the permittivity weren't repeated. Our DFT code's orbitals weren't examined, so VASP's runs decide which states count. The f projector that our DFT code uses for Sm was set by agreement with VASP, so this repeat isn't wholly independent.", "These further numbers aren't settled. By our DFT code's own states, at +2, +1 and 0, (+2/+1) lies 0.05 eV inside the conduction band.", "VASP finds no acceptor level, and the states that our DFT code repeated give none.", "The repeat doesn't remove any doubt that the notes give."], "run_times": {"this_calculation": ["Our DFT code, HSE06 single point, 3 runs (48 atoms, 1 k-point): from 5.5 min to 13 min (spin-polarised, charged cell) on 16 vCPUs (Intel Xeon), summing to 24 min.", "Our DFT code, HSE06 single point (48 atoms, 1 k-point): 90 s on 16 vCPUs (Intel Xeon).", "pydefect, finite-size charge corrections, 2 runs: 2 s each on 4 vCPUs (Intel Xeon).", "Our DFT code, r²SCAN+rVV10 single point with band energies (8 atoms, 80 k-points, bands at 26 k-points): 20 s on 4 vCPUs (Intel Xeon).", "Together these used 6.9 vCPU-hours."]}}], "notes_on_the_results": {"notes": ["VASP then ran HSE06 on three of the defect's structures and on the perfect cell, with the atoms held. Those are the states that were stable in r²SCAN or might become so, and the hybrid hasn't tested any other charge. The valence-band top is the perfect cell's highest level, moved by r²SCAN's step from its k-point to the true top, and the gap of 1.2 eV is HSE06's by our DFT code. These values leave out spin–orbit coupling, which narrows the ground state's gap by 0.05 eV.", "As the Fermi level rises through the gap, the defect's charge seems to go from +2 to 0. (+2/0) isn't settled: at a charge of +1, the search for a trapped electron found only one that has at most a quarter of its orbital on any one atom, and whose depth this method can't give. Whatever that state's energy, the charges +2 and 0 cross 1.07 eV above the valence-band top and 0.08 eV below the conduction-band bottom. The charge of 0 may not be stable at all, since the state at a charge of +1 may lie lower. No negative state was found to be stable in the gap.", "Counting from the valence-band top, the study from r²SCAN+rVV10's energies, in the same gap, has (+2/0) at 0.97 eV.", "At a charge of +2, it has 2 S at 2.66 to 2.70 Å and 2 Te at 3.04 to 3.17 Å, where Ag had 2 S at 2.52 to 2.55 Å and 2 Te at 2.78 to 2.82 Å, and lies 0.7 Å off the site. At a charge of 0, it has 2 S at 2.62 to 2.73 Å, 2 Te at 3.12 to 3.23 Å and 1 In at 3.16 Å, where Ag had 2 S at 2.52 to 2.55 Å and 2 Te at 2.78 to 2.82 Å, and lies 0.9 Å off the site, and one S atom has moved 1.0 Å away from the defect's site.", "At a charge of 0 at least one starting structure didn't settle, or rearranged the whole cell, and is left out. The 4f electrons of Sm are held in the core, so any band edge, level or trapping that they would bring is left out. No run was made at a negative charge, since the search stops where PBEsol shows no level of the defect's own for more electrons, so such a state isn't ruled out.", "These further numbers aren't settled. By HSE06's own states, at +2, +1 and 0, (+2/+1) lies 0.05 eV inside the conduction band."]}, "run_times": {"this_property": ["Our DFT code, r²SCAN single point, 2 runs (8 atoms): 7 s (45 k-points) and 15 s (180 k-points) on 4 vCPUs (AMD EPYC).", "Our DFT code, r²SCAN single point with band energies (8 atoms, 5×5×5 k-mesh, bands at 171 k-points): 21 s on 16 vCPUs (AMD EPYC).", "Our DFT code, r²SCAN single point with band energies (8 atoms, 5×5×5 k-mesh, bands at 5 k-points): 23 s on 4 vCPUs (AMD EPYC).", "Our DFT code, HSE06 single point with band energies (8 atoms, 75 k-points, bands at 1 k-point): 2.2 min on 16 vCPUs (AMD EPYC).", "Our DFT code, HSE06 single point (8 atoms, 75 k-points): 1.8 min on 16 vCPUs (AMD EPYC).", "Our DFT code, r²SCAN single point with band energies (8 atoms, 80 k-points, bands at 4 k-points): 12 s on 4 vCPUs (AMD EPYC).", "Our DFT code, r²SCAN DFPT Γ-point phonons, permittivity and Born charges with their ground state (8 atoms, 180 k-points, further k-points of its own for the field's response): 2.6 min on 16 vCPUs (AMD EPYC).", "pydefect, finite-size charge corrections, 21 runs: 2 to 3 s each on 4 vCPUs, summing to 46 s.", "Its runs, timed or not, include those on the perfect crystal, and the semilocal search for the defect's structures."]}}